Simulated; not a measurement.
{"formula": "K3SbS4", "space_group": "I-43m", "property": "band gap under pressure", "method": {"name": "r²SCAN+rVV10, from cells of slightly less and more volume with the shape and atoms relaxed, at 0 K", "program": "dft", "known_error": "In our tests of r²SCAN on nine mostly stiff crystals without moments, the gap's dE/d ln V was on average 1.0 eV from the measured one and its dE/dP 7 meV per GPa, though a soft crystal's error per GPa can be many times that."}, "notes": ["The slopes leave out spin–orbit coupling, which can change them.", "The remaining notes are on the crystal's structure and ground state.", "A real form can lie above another if it is made at high pressure or temperature. DFT can also misrank two forms, as r²SCAN puts rutile above anatase, and hcp Co above bcc.", "The gap in r²SCAN+rVV10 is typically 20 to 30% too narrow, by our tests."], "caution": "Some of these results are doubtful; see the notes after them.", "values": {"gap_slope_with_pressure_meV_per_GPa": 28.4, "gap_slope_with_log_volume_eV": -0.56, "least_direct_gap_slope_with_log_volume_eV": 0.67, "hydrostatic_bulk_modulus_GPa": 19.9}, "structure": {"cell": {"a": 7.654}, "sites": [["K", "6b", 0, 0.5, 0.5], ["Sb", "2a", 0, 0, 0], ["S", "8c", 0.1779, 0.1779, 0.1779]], "relaxed_in": "r²SCAN+rVV10", "starting_structure": "a calculated one from the Materials Project"}, "ground_state": {"method": "r²SCAN+rVV10", "program": "dft", "energy_above_hull_meV_per_atom": 6, "band_gap_eV": 2.63, "band_gap_with_spin_orbit_eV": 2.62, "magnetic_order": "none"}, "notes_on_the_results": {"notes": ["With 2% less and more volume (steps of 0.02 in ln V), and the shape and atoms relaxed, the pressure changes by +0.41 and −0.38 GPa, which is a bulk modulus of 19.9 GPa.", "The r²SCAN+rVV10 gap changes by +9 meV when squeezed and by −13 meV when stretched, so dE/d ln V is −0.56 eV and dE/dP is 28.4 meV per GPa.", "The least direct gap changes by −15 meV when squeezed and by +12 meV when stretched, so its dE/d ln V is 0.67 eV and its dE/dP is −33.7 meV per GPa.", "In this method a strain lowers the structure's energy, so it is mechanically unstable, and these results are for it with its symmetry kept.", "A slope of under 1 eV in the volume is within the method's error, so even its sign is unsure.", "The remaining notes are on the crystal's structure and ground state.", "The crystal lies 6 meV per atom above another structure of this formula, a measured one (COD 8103946) in space group Cmc2_1."]}, "run_times": {"this_property": ["r²SCAN+rVV10 relaxation in a fixed cell, 3 runs (8 atoms, 6×6×6 k-mesh): from 14 s (2 steps) to 19 s (3 steps) on 4 vCPUs (AMD EPYC), summing to 51 s.", "r²SCAN+rVV10 single point with band energies, 3 runs (8 atoms, 4×4×4 k-mesh, bands at 22 k-points): 10 to 12 s each on 4 vCPUs (AMD EPYC), summing to 34 s.", "Together these used 5.7 vCPU-minutes."]}}